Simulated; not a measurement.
{"formula": "Sr2SnO4", "space_group": "P4_2/ncm", "property": "band gap under pressure", "method": {"name": "r²SCAN, from cells of slightly less and more volume with the shape and atoms relaxed, at 0 K", "program": "dft", "known_error": "In our tests of r²SCAN on nine mostly stiff crystals without moments, the gap's dE/d ln V was on average 1.0 eV from the measured one and its dE/dP 7 meV per GPa, though a soft crystal's error per GPa can be many times that."}, "notes": ["The slopes leave out spin–orbit coupling, which can change them.", "The remaining notes are on the crystal's structure and ground state.", "The gap in r²SCAN is typically 20 to 30% too narrow, by our tests."], "structure": {"origin_choice": 2, "cell": {"a": 5.773, "c": 12.502}, "sites": [["Sr", "8i", 0.0116, 0.0116, 0.1468], ["Sn", "4c", 0, 0, 0.5], ["O", "4a", 0.75, 0.25, 0], ["O", "4e", 0.25, 0.25, 0.4753], ["O", "8i", 0.0364, 0.0364, 0.6628]], "relaxed_in": "r²SCAN", "starting_structure": "a calculated one from the Materials Project"}, "values": {"gap_slope_with_pressure_meV_per_GPa": 70.9, "gap_slope_with_log_volume_eV": -8.65, "least_direct_gap_slope_with_log_volume_eV": -8.65, "hydrostatic_bulk_modulus_GPa": 122}, "measured": ["Measured on Sr2SnO4 (I4/mmm): bulk modulus 122 GPa (powder, synchrotron XRD in a diamond anvil cell)."], "ground_state": {"method": "r²SCAN", "program": "dft", "energy_above_hull_meV_per_atom": 0, "band_gap_eV": 3.62, "band_gap_with_spin_orbit_eV": 3.62, "magnetic_order": "none"}, "notes_on_the_results": {"notes": ["With 2% less and more volume (steps of 0.02 in ln V), and the shape and atoms relaxed, the pressure changes by +2.56 and −2.32 GPa, which is a bulk modulus of 122 GPa. Each 1% of volume changes a by 0.38% and c by 0.24%.", "The r²SCAN gap changes by +177 meV when squeezed and by −169 meV when stretched, so dE/d ln V is −8.65 eV and dE/dP is 70.9 meV per GPa.", "The gap stays direct, so the least direct gap has nearly the same slope.", "The remaining notes are on the crystal's structure and ground state.", "The crystal's relaxation began in space group Pccn with 28 atoms in the primitive cell, and ended within 0.03 Å of the higher symmetry of space group P4_2/ncm."]}, "run_times": {"this_property": ["r²SCAN relaxation in a fixed cell, 6 runs (28 atoms, 100 k-points): from 15 s (1 step) to 30 s (4 steps) on 16 vCPUs (AMD EPYC), summing to 2.2 min.", "r²SCAN single point with band energies, 3 runs (28 atoms): from 10 s (24 k-points, bands at 28 k-points) to 14 s (32 k-points, bands at 46 k-points) on 16 vCPUs (AMD EPYC), summing to 34 s.", "Together these used 45 vCPU-minutes."]}}